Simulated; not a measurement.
{"title": "The residual resistivity of ZrN (rock salt) with W on sites of Zr, 2.9 for each 100 of all its sites, which is 6% of its Zr sites", "composition, at.%": {"Zr": 47.1, "N": 50.0, "W": 2.9}, "the perfect crystal": "ZrN (rock salt), Fm-3m (225)", "series": ["The residual resistivity of ZrN (rock salt) with W on sites of Zr", "The residual resistivity of ZrN (rock salt) with defects, about 3 for each 100 of all the crystal's sites", "The residual resistivity of nitrides with W on sites of the other element, about 3 for each 100 of all the crystal's sites"], "method": "The Kubo–Greenwood formula, summed by our own script on the levels and velocities of plane-wave PAW DFT in VASP 6.6.1, in r²SCAN, PBEsol and LDA, all on structures that PBEsol relaxed at 520 eV on 2×2×2 k-points. Each method has one self-consistent run on each cell, on 8 other inequivalent k-points, at 400 eV, with a Gaussian smearing of 0.1 eV and the PBE PAW datasets N, Zr_sv and W. The runs have no spin, and no moments were tried. A periodic cell conducts perfectly by itself, so each one's conductivity, as a mean over directions, was summed with an added scattering rate η of 0.1 to 0.5 eV (a Lorentzian's half width), and fitted to 1/(ρ + aη) + cη. The result is the cells' mean ρ, and the extrapolation is our own. The atoms are at rest, so it leaves out phonons, as well as grain boundaries, surfaces, spin–orbit coupling and localisation beyond the cell.", "structures found by": "Three supercells of different shapes each had 104 Zr and 104 N sites. In each, 6 random Zr atoms were replaced by W. Each cell was shaken and relaxed on the learned potential PET-MAD, and PBEsol then relaxed its atoms and its cell. The disorder is frozen in, and wasn't annealed. We didn't calculate whether the crystal would hold so much, or would hold it in this form, so a real film may instead have other defects, clusters or a second phase.", "our tests": "We compared about 680 of our results with about 3 defects for each 100 sites, in PBEsol, with the dilute limit by another method and program, which they needn't match exactly. In hosts with ample carriers, about 530 defects with no spin gave a median of 0.99 times that limit, with four fifths between 0.78 and 1.22 times, and all between 0.3 and 2.5. Another 70 weak scatterers, whose limit is under 5 µΩ·cm, gave 0.8 to 2.3 times, and 34 that were run with spin 0.2 to 1.9. In semimetals and other hosts with few carriers, 46 gave 0.1 to 3.3 times. That leaves out the cases that we call unresolved and ten whose guests lay in another place, and no larger amount was compared. The functionals share these errors, so their spread is no bound on them.", "lab check": "This method narrowly passed its lab check on crystals. r²SCAN (or PBEsol, for three with moments) was off by a factor of 1.32 on average, where our limit for passing is 1.35, against the measured residual resistivities of 21 crystals with 2 to 26% of vacancies or solutes. It gave 0.6 to 1.3 times the measured value, but 3.5 times for one nitride whose perfect crystal is unstable. It put in the right order all ten pairs that differ only in amount, and whose measured values differ by over 20%. None had interstitials or exchanged atoms, and none was of NiAl, TiN, Ru, Mo, Rh or Ir.", "results": {"r²SCAN": {"the residual resistivity, in µΩ·cm": 20.3, "the same from each cell alone, µΩ·cm": [22.0, 19.3, 19.6], "the same from η of 0.2 to 0.6 eV, µΩ·cm": 22.9, "the same for the perfect crystal, which should give zero, µΩ·cm": 0.1, "states at the Fermi level, per eV and atom": 0.31, "the perfect crystal's states there": 0.31}, "PBEsol": {"the residual resistivity, in µΩ·cm": 18.4, "the same from each cell alone, µΩ·cm": [19.7, 17.8, 17.5], "the same from η of 0.2 to 0.6 eV, µΩ·cm": 20.7, "the same for the perfect crystal, which should give zero, µΩ·cm": 0.1, "states at the Fermi level, per eV and atom": 0.32, "the perfect crystal's states there": 0.32}, "LDA": {"the residual resistivity, in µΩ·cm": 18.4, "the same from each cell alone, µΩ·cm": [19.5, 17.9, 17.7], "the same from η of 0.2 to 0.6 eV, µΩ·cm": 20.6, "the same for the perfect crystal, which should give zero, µΩ·cm": 0.1, "states at the Fermi level, per eV and atom": 0.32, "the perfect crystal's states there": 0.32}}, "the methods' range, as % of their mean": 10, "the resistivity over the number of defects for each 100 of all the sites, µΩ·cm": {"r²SCAN": 7.0, "PBEsol": 6.4, "LDA": 6.4}, "each element's rough share of the states at the Fermi level within the atoms' spheres, in r²SCAN, %": {"Zr": 72, "N": 17, "W": 11}, "the relaxed cells, in PBEsol": {"density, g/cm³": 7.86, "the perfect crystal's density, g/cm³": 7.4, "swelling over the perfect crystal with as many sites, % by volume (unsure by 0.5 points or more)": -1.1, "the largest principal strain of any cell against the perfect crystal, at equal volumes, % (unsure by up to 2 points)": 0.2, "rms move of the atoms from their sites, Å": 0.03, "shortest and typical distance from an atom of the first element to the nearest of the second, Å": {"W–W": [3.34, 4.88], "W–Zr": [2.99, 3.08], "W–N": [2.17, 2.21], "Zr–Zr": [3.14, 3.18], "Zr–N": [2.21, 2.25], "N–N": [2.93, 3.18]}}, "the first cell": {"vectors, Å": [[6.82, -9.079, 6.81], [-11.332, -6.788, -0.006], [4.54, -6.811, -11.346]], "atoms, Å": [["N", -2.24, -18.14, -4.56], ["N", -2.27, -9.07, -9.08], ["N", 6.83, -15.88, -2.25], ["N", 9.1, -13.61, -2.29], ["N", 0.02, -18.15, -2.3], ["N", 2.3, -11.33, -6.8], ["N", 4.55, -9.07, -6.8], ["N", -4.53, -13.62, -6.83], ["N", 0.01, -15.89, -4.52], ["N", 2.28, -13.61, -4.53], ["N", 4.56, -11.34, -4.53], ["N", -4.51, -15.87, -4.56], ["N", 2.27, -15.88, -2.27], ["N", 4.55, -13.61, -2.26], ["N", 6.82, -11.36, -2.28], ["N", -2.23, -15.87, -2.29], ["N", -4.52, -9.07, -6.82], ["N", 4.6, -15.88, 0.0], ["N", 6.82, -13.64, 0.0], ["N", -2.23, -18.15, -0.02], ["N", -2.26, -11.35, -6.81], ["N", 0.0, -9.04, -6.8], ["N", 2.28, -6.81, -6.8], ["N", -6.8, -11.33, -6.82], ["N", -2.24, -13.62, -4.55], ["N", 0.02, -11.34, -4.53], ["N", 2.28, -9.07, -4.53], ["N", 4.53, -6.82, -4.54], ["N", -4.52, -11.33, -4.56], ["N", 0.02, -13.64, -2.27], ["N", 2.29, -11.35, -2.27], ["N", 4.53, -9.08, -2.27], ["N", -4.52, -13.61, -2.27], ["N", 0.03, -15.87, -0.03], ["N", 2.29, -13.6, -0.01], ["N", 4.55, -11.35, -0.01], ["N", -4.51, -15.88, 0.01], ["N", -4.52, -6.8, -4.55], ["N", 4.56, -13.62, 2.26], ["N", 6.82, -11.34, 2.27], ["N", -2.25, -15.87, 2.27], ["N", -2.24, -9.06, -4.55], ["N", 0.01, -6.82, -4.56], ["N", 2.27, -4.56, -4.55], ["N", -6.79, -9.06, -4.56], ["N", -2.23, -11.35, -2.27], ["N", 0.04, -9.07, -2.28], ["N", 2.28, -6.86, -2.28], ["N", -6.79, -11.35, -2.27], ["N", -2.24, -13.61, 0.01], ["N", 0.02, -11.35, -0.01], ["N", 2.29, -9.06, -0.03], ["N", 4.54, -6.81, 0.02], ["N", -4.52, -11.34, 0.02], ["N", 0.01, -13.61, 2.26], ["N", 2.29, -11.34, 2.26], ["N", 4.56, -9.06, 2.27], ["N", -4.52, -13.6, 2.29], ["N", -6.81, -6.8, -2.27], ["N", 2.27, -13.61, 4.54], ["N", 4.55, -11.32, 4.54], ["N", -4.53, -15.88, 4.55], ["N", -4.51, -9.06, -2.27], ["N", -2.25, -6.8, -2.29], ["N", 0.0, -4.53, -2.29], ["N", -9.06, -9.05, -2.27], ["N", -2.25, -9.07, 0.0], ["N", 0.01, -6.81, -0.02], ["N", 2.28, -4.54, 0.02], ["N", -6.8, -9.05, 0.02], ["N", -2.27, -11.34, 2.27], ["N", 0.01, -9.07, 2.26], ["N", 2.29, -6.79, 2.27], ["N", -6.79, -11.32, 2.31], ["N", -2.24, -13.6, 4.55], ["N", -0.01, -11.34, 4.54], ["N", 2.29, -9.06, 4.53], ["N", 4.64, -6.7, 4.54], ["N", -0.07, -18.24, -6.8], ["N", -6.82, -4.53, 0.0], ["N", 6.82, -18.15, -4.53], ["N", 9.11, -15.87, -4.53], ["N", 0.03, -20.4, -4.58], ["N", -4.54, -6.8, 0.0], ["N", -2.26, -4.53, 0.0], ["N", 0.0, -2.25, 0.01], ["N", -9.07, -6.79, 0.02], ["N", -4.54, -9.08, 2.28], ["N", -2.27, -6.8, 2.27], ["N", 0.01, -4.52, 2.27], ["N", -4.51, -15.83, -9.08], ["N", 2.27, -15.9, -6.8], ["N", 4.57, -13.61, -6.81], ["N", 6.81, -11.35, -6.81], ["N", -2.25, -15.84, -6.81], ["N", 2.27, -18.16, -4.54], ["N", 4.55, -15.88, -4.53], ["N", 6.84, -13.61, -4.53], ["N", -2.3, -13.62, -9.09], ["N", -0.01, -11.33, -9.08], ["N", 2.28, -9.07, -9.06], ["N", 4.53, -6.81, -9.09], ["N", -4.52, -11.32, -9.09], ["N", 0.0, -13.62, -6.8], ["Zr", 6.83, -13.6, -6.81], ["Zr", 2.27, -20.43, -4.54], ["Zr", 4.55, -18.15, -4.53], ["Zr", 6.83, -15.87, -4.57], ["Zr", 9.12, -13.6, -4.58], ["Zr", 0.02, -13.61, -9.07], ["Zr", 2.26, -11.34, -9.07], ["Zr", 4.57, -9.05, -9.07], ["Zr", -0.01, -15.88, -6.82], ["Zr", 2.28, -13.62, -6.8], ["Zr", 4.55, -11.34, -6.81], ["Zr", 0.0, -18.15, -4.56], ["Zr", 2.26, -15.89, -4.53], ["Zr", 4.55, -13.61, -4.53], ["Zr", 6.84, -11.35, -4.56], ["Zr", 0.05, -20.45, -2.27], ["Zr", 2.27, -18.1, -2.27], ["Zr", 4.6, -15.88, -2.25], ["Zr", 6.82, -13.63, -2.26], ["Zr", -2.27, -11.35, -9.08], ["Zr", 0.0, -9.06, -9.06], ["Zr", 2.24, -6.8, -9.06], ["Zr", -4.49, -15.89, -6.83], ["Zr", -2.28, -13.6, -6.83], ["Zr", 0.02, -11.35, -6.81], ["Zr", 2.26, -9.05, -6.82], ["Zr", 4.57, -6.81, -6.83], ["Zr", -2.24, -15.9, -4.56], ["Zr", 0.02, -13.63, -4.52], ["Zr", 2.28, -11.32, -4.52], ["Zr", 4.53, -9.07, -4.53], ["Zr", -2.22, -18.12, -2.27], ["Zr", 2.28, -13.65, -2.27], ["Zr", 4.53, -11.33, -2.26], ["Zr", 0.04, -18.13, -0.03], ["Zr", 2.26, -15.88, -0.01], ["Zr", 4.56, -13.62, 0.0], ["Zr", 6.82, -11.33, -0.01], ["Zr", -4.53, -11.35, -6.84], ["Zr", -2.26, -9.07, -6.82], ["Zr", 2.25, -4.56, -6.82], ["Zr", -4.51, -13.61, -4.52], ["Zr", -2.25, -11.34, -4.54], ["Zr", 0.03, -9.06, -4.55], ["Zr", 2.26, -6.82, -4.54], ["Zr", -4.51, -15.88, -2.28], ["Zr", -2.24, -13.62, -2.27], ["Zr", 0.05, -11.3, -2.27], ["Zr", 4.53, -6.82, -2.26], ["Zr", -2.23, -15.87, -0.01], ["Zr", 0.03, -13.61, -0.02], ["Zr", 2.28, -11.32, -0.02], ["Zr", 4.54, -9.08, -0.01], ["Zr", -2.25, -18.15, 2.26], ["Zr", 0.02, -15.88, 2.29], ["Zr", 2.29, -13.62, 2.26], ["Zr", 4.56, -11.34, 2.26], ["Zr", -6.79, -11.34, -4.54], ["Zr", -4.52, -9.06, -4.55], ["Zr", -2.23, -6.8, -4.56], ["Zr", 0.01, -4.56, -4.56], ["Zr", -4.52, -11.33, -2.27], ["Zr", -2.26, -9.07, -2.28], ["Zr", 0.03, -6.81, -2.26], ["Zr", 2.27, -4.53, -2.27], ["Zr", -4.51, -13.61, -0.03], ["Zr", -2.25, -11.34, 0.0], ["Zr", 0.03, -9.08, -0.02], ["Zr", 2.28, -6.81, -0.01], ["Zr", -4.52, -15.84, 2.3], ["Zr", -2.27, -13.6, 2.29], ["Zr", 0.02, -11.34, 2.26], ["Zr", 2.29, -9.06, 2.3], ["Zr", 4.56, -6.79, 2.31], ["Zr", -2.28, -15.84, 4.53], ["Zr", 0.02, -13.6, 4.54], ["Zr", 2.28, -11.33, 4.54], ["Zr", 4.56, -9.06, 4.54], ["Zr", -6.79, -9.07, -2.27], ["Zr", -4.53, -6.8, -2.28], ["Zr", -2.28, -4.53, -2.28], ["Zr", 0.01, -2.27, -2.26], ["Zr", -6.8, -11.33, -0.02], ["Zr", -4.53, -9.07, 0.02], ["Zr", -2.26, -6.8, -0.01], ["Zr", 0.02, -4.54, -0.01], ["Zr", -4.55, -11.35, 2.32], ["Zr", -2.27, -9.08, 2.28], ["Zr", 0.01, -6.8, 2.25], ["Zr", 2.3, -4.56, 2.29], ["Zr", -2.28, -11.35, 4.54], ["Zr", 0.02, -9.07, 4.54], ["Zr", -9.06, -9.06, 0.02], ["Zr", -6.82, -6.79, 0.0], ["Zr", -4.53, -4.53, 0.0], ["Zr", -2.27, -2.26, 0.01], ["Zr", 0.04, -22.65, -4.55], ["Zr", -6.8, -9.08, 2.29], ["W", -2.31, -18.04, -6.79], ["W", -4.56, -13.55, -9.08], ["W", 0.0, -15.92, -2.28], ["W", 0.05, -6.8, -6.79], ["W", 2.27, -9.11, -2.29], ["W", -4.44, -13.68, 4.53]]}, "run_times": ["relaxations with the learned potential PET-MAD, and not DFT, 4 runs (208 atoms): 28 to 43 s each on 4 vCPUs (AMD EPYC).", "PBEsol relaxation, in VASP, 4 runs (208 atoms): 1,912 to 6,489 s each on 32 vCPUs (AMD EPYC, Intel Xeon).", "r²SCAN single point with optical matrix elements, in VASP, 6 runs (208 atoms): 1,809 to 4,434 s each on 32 vCPUs (AMD EPYC, Intel Xeon).", "PBEsol single point with optical matrix elements, in VASP, 6 runs (208 atoms): 1,784 to 3,617 s each on 32 vCPUs (AMD EPYC, Intel Xeon).", "LDA single point with optical matrix elements, in VASP, 6 runs (208 atoms): 1,721 to 3,333 s each on 32 vCPUs (AMD EPYC, Intel Xeon)."]}